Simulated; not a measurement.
{"formula": "C4H7BF2N2O2", "space_group": "P2_1/c", "property": "refractive index and optical absorption", "method": {"name": "r²SCAN+rVV10 by independent particles, moved to HSE06's gap, without excitons, local fields, phonons or spin–orbit coupling", "program": "dft", "known_error": "In our tests on three crystals of molecules or rare-gas atoms the refractive index was 6 to 9% too high, partly because their relaxed cells are denser than the measured ones."}, "notes": ["Local fields, which are strong in a molecule or a molecular ion, would lower the index most along its bonds, and can halve the birefringence, though they hardly changed a carbonate's.", "The onsets rest on HSE06's gap, which is too narrow in such crystals, and leave out excitons, which lower a real edge and so take back much of that error, or reverse it. In our two tests, that gap lay 0.3 and 0.4 eV above the measured edge of absorption.", "Coordinates of k are in the reciprocal axes of the conventional cell.", "The remaining notes are on the crystal's structure and ground state.", "In a crystal of molecules, the gap in r²SCAN+rVV10 was typically 35 to 45% narrower than by G₀W₀ in our tests."], "values": {"refractive_index_at_long_wavelengths": 1.63, "electronic_permittivity": 2.66, "refractive_index_at_589_nm": 1.67, "refractive_index_at_589_nm_by_polarisation": {"along b": 1.49, "at 3° from a": 1.56, "nearly perpendicular to the ab plane": 1.92}, "birefringence_at_long_wavelengths": 0.359, "birefringence_at_589_nm": 0.428, "abbe_number": 21, "onset_of_direct_absorption_at_1_per_μm_eV": 4.31, "onset_above_band_gap_eV": 0.02, "onset_of_direct_absorption_at_10_per_μm_eV": 4.42, "direct_absorption_at_589_nm_per_μm": 0, "efficiency_of_an_ideal_solar_cell_0.5_μm_thick_by_direct_absorption_percent": 0.0}, "structure": {"cell": {"a": 6.623, "b": 13.038, "c": 8.83, "beta": 122.33}, "sites": [["C", "4e", 0.0422, 0.1229, 0.41], ["C", "4e", 0.0852, 0.5856, 0.4008], ["C", "4e", 0.276, 0.0763, 0.4842], ["C", "4e", 0.3419, 0.6818, 0.3282], ["H", "4e", 0.0756, 0.0395, 0.157], ["H", "4e", 0.0794, 0.6461, 0.4834], ["H", "4e", 0.2402, 0.5368, 0.4831], ["H", "4e", 0.3441, 0.057, 0.4005], ["H", "4e", 0.3271, 0.7355, 0.2291], ["H", "4e", 0.3913, 0.7219, 0.4515], ["H", "4e", 0.4786, 0.6247, 0.3568], ["B", "4e", 0.1687, 0.158, 0.7153], ["O", "4e", 0.0188, 0.6542, 0.9805], ["O", "4e", 0.3377, 0.0723, 0.7631], ["N", "4e", 0.1136, 0.6311, 0.2628], ["N", "4e", 0.4115, 0.0498, 0.6502], ["F", "4e", 0.059, 0.1477, 0.8095], ["F", "4e", 0.2887, 0.2509, 0.7509]], "relaxed_in": "r²SCAN+rVV10", "starting_structure": "a measured one from the Crystallography Open Database"}, "ground_state": {"method": "r²SCAN+rVV10", "program": "dft", "energy_above_hull_meV_per_atom": 299, "magnetic_order": "none"}, "notes_on_the_results": {"notes": ["Every transition is moved up by 1.10 eV, which makes the least direct gap 4.30 eV, as in HSE06. That is also its band gap.", "The transition across r²SCAN+rVV10's least direct gap, at the zone-boundary point k = (0.5, 0, 0), is forbidden or nearly so: its Kane energy 2|p|²/m is under 0.01 eV. The first transition at that point whose mean Kane energy is 1 eV or more lies 0.22 eV higher.", "Some polarisation reaches 1 per μm at 4.30 eV, and at 4.49 eV all of them do, a spread of 0.18 eV. The first polarisation lies nearly perpendicular to the ab plane and the last at 7° from a, 88° apart.", "Up to 11 eV, the mean ε₂, smoothed by 0.1 eV, has 6 peaks, of which the lowest in energy and the most prominent are 5.6 at 4.5 eV, 3.1 at 5.1 eV, 0.85 at 8.2 eV and 2.8 at 9.1 eV.", "The remaining notes are on the crystal's structure and ground state.", "Its volume ends 6% smaller than in the measured structure from which it began. The calculation leaves out thermal and zero-point expansion."]}, "run_times": {"this_property": ["HSE06 single point with band energies (72 atoms, 12 k-points, bands at 7 k-points): 30 s on 32 vCPUs (Intel Xeon).", "r²SCAN+rVV10 single point with independent-particle optics (72 atoms, 32 k-points, 287 bands, k·p interpolation between the k-points): 78 s on 16 vCPUs (Intel Xeon).", "r²SCAN+rVV10 single point with independent-particle optics (72 atoms, 32 k-points, 1 k-point for the optics, 98 empty bands): 38 s on 16 vCPUs (Intel Xeon).", "Together these used 47 vCPU-minutes."]}}